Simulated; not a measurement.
{"formula": "BaCN2", "space_group": "R-3c", "property": "point defect", "of": {"defect": "Ba vacancy"}, "method": {"name": "HSE06 supercell at one k-point, with the atoms held where r²SCAN left them after a search in PBEsol, and corrected for its size", "program": "VASP 6.6.1, with our DFT code for the band gap and the permittivities, and pydefect 0.10.1 for the correction", "known_error": "This sort of defect wasn't checked systematically, but donors' levels deeper than 0.1 eV were 0.3 eV from measured ones on average, and anion vacancies' 0.5 eV; it binds localised holes less deeply than our study in r²SCAN, by up to 2 eV in the widest gaps."}, "notes": ["Only the nearest neighbours are listed, so longer bonds may be left out.", "The remaining notes are on the crystal's structure and ground state.", "A real form can lie above another if it is made at high pressure or temperature. DFT can also misrank two forms, as r²SCAN puts rutile above anatase, and hcp Co above bcc.", "The gap in r²SCAN is typically 20 to 30% too narrow, by our tests."], "caution": "Some of these results are doubtful; see the notes after them.", "structure": {"cell": {"a": 14.879, "c": 7.522}, "sites": [["Ba", "18e", 0.2084, 0, 0.25], ["C", "18e", 0.783, 0, 0.25], ["N", "36f", 0.0465, 0.2392, 0.8931]], "relaxed_in": "r²SCAN", "starting_structure": "a calculated one from the Materials Project"}, "values": {"host_band_gap_eV": 3.28, "stable_charges": [0, -1, -2], "further_charges_may_be_stable": true, "transition_levels": [{"charges": "0/-1", "above_valence_band_eV": null, "below_conduction_band_eV": null}, {"charges": "-1/-2", "above_valence_band_eV": 0.85, "below_conduction_band_eV": 2.44}]}, "ground_state": {"method": "r²SCAN", "program": "our DFT code", "energy_above_hull_meV_per_atom": 53, "magnetic_order": "none"}, "notes_on_the_results": {"notes": ["By its imaginary polar vibration the perfect crystal would distort at 0 K, and these numbers are for the undistorted form.", "Charges from +2 to −2 were calculated, in a supercell of 48 atoms whose images lie 9.9 Å apart. There, at one mean-value k-point, away from Γ, VASP relaxed twelve defect structures with PBEsol, and then, with r²SCAN, the best at each charge that the defect held. A relaxation stops, often at its first step in the second functional, once it is predicted to gain under 4 meV more in the first or 8 meV in the second, and that gain is counted. One that runs out of steps may have up to 50 meV left. The size correction (after Kumagai and Oba) uses a static permittivity taken as 8.3 to 11.0 by axis. In our DFT code's perturbation theory with r²SCAN a polar vibration is imaginary, at 33i cm⁻¹, so the crystal has no static permittivity of its own, and that vibration is taken as real and very soft.", "VASP then ran HSE06 on two of the defect's structures and on the perfect cell, with the atoms held. Those are the states that were stable in r²SCAN or might become so, and the hybrid hasn't tested any other charge. The valence-band top is the perfect cell's highest level, moved by r²SCAN's step from its k-point to the true top, and the gap of 3.3 eV is HSE06's by our DFT code.", "As the Fermi level rises through the gap, the defect's charge goes from 0 to −1, then −2. (0/−1) isn't settled: at a charge of 0, a further hole may well be held like the one before it, but this method can't show by how much. (−1/−2) lies 0.85 eV above the valence-band top and 2.44 eV below the conduction-band bottom. It isn't known whether the defect can turn positive.", "Counting from the valence-band top, the study from r²SCAN's energies, in the same gap, has (0/−1) not settled; (−1/−2) at 1.55 eV. That study's energy at a charge of −1 isn't plain r²SCAN's, whose self-interaction tends to spread a carrier. The trapped hole's energy is taken from its orbital, as calculated in the same structure without that carrier.", "At a charge of −2, one N atom nearby moves 1.0 Å away from the site, and then has 1 C at 1.23 Å, while one other N atom moves 0.9 Å away from the site. At a charge of −1, with one unpaired electron and 78% of the atoms' spin on two N, one N atom nearby moves 1.0 Å away from the site, and then has 1 C at 1.23 Å, while one other N atom moves 0.9 Å away from the site.", "With self-interaction taken out, the study in r²SCAN traps a hole 1.55 eV from the valence-band top, at a charge of −1. Methods can differ by half an eV or more on such a carrier, even on one structure.", "At a charge of +2 and 0 at least one starting structure didn't settle, or rearranged the whole cell, and is left out. At a charge of 0 or above, the vacancy's holes can bond the anions around it in many ways. So further starting structures brought those anions together, or moved one towards the empty site. The most promising new structures, if any, were also relaxed in r²SCAN, and count where it finds them clearly lower. A still lower one isn't ruled out.", "HSE06 often makes so wide a gap too narrow, by a few tenths of an eV or, in the widest, by over 2 eV, so levels may lie further from one edge or both than is given, and one just inside the true gap may be missed.", "The remaining notes are on the crystal's structure and ground state.", "The crystal lies 53 meV per atom above another structure of this formula, one from our own calculations in space group I4/mcm."]}, "run_times": {"this_property": ["Our DFT code, r²SCAN single point (24 atoms, 3×3×3 k-mesh): 10 s on 4 vCPUs (Intel Xeon 6975P-C).", "Our DFT code, HSE06 single point with band energies (24 atoms, 3×3×3 k-mesh, bands at 2 k-points): 2.2 min on 16 vCPUs (AMD EPYC).", "Our DFT code, r²SCAN single point with band energies (24 atoms, 54 k-points, bands at 4 k-points): 20 s on 4 vCPUs (AMD EPYC).", "Our DFT code, r²SCAN DFPT Γ-point phonons, permittivity and Born charges with their ground state (24 atoms, 32 k-points, further k-points of its own for the field's response): 89 s on 16 vCPUs (AMD EPYC).", "pydefect, finite-size charge corrections, 19 runs: 2 to 5 s each on 4 vCPUs (AMD EPYC), summing to 53 s.", "Its runs, timed or not, include those on the perfect crystal, and the semilocal search for the defect's structures."]}}